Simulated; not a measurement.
{"material": "amorphous Ge₄₆Si₁₇Se₂₇Te₁₀", "nominal_atomic_percent": {"Ge": 46.0, "Se": 27.0, "Si": 17.0, "Te": 10.0}, "how_its_cells_were_made": "A learned potential (a NEP) cooled 6 melts of about 100 atoms (starting temperature 1200 K) at 0.7 K/ps, under 0.3 GPa, and another, PET-MAD, annealed them. VASP, in r²SCAN+rVV10 without spin, then relaxed each glass's atoms and volume at 0 K. The melts were cooled under a load, which was chosen to bring six trial glasses near their measured densities. So fast a quench leaves more disorder than a real glass has, and the composition may really crystallise or unmix.", "cell": "Number 1 of 6. One cell's values scatter about the glass's.", "atoms_in_the_cell": {"Ge": 46, "Se": 27, "Si": 17, "Te": 10}, "structure": {"method": "A learned potential's quench, last relaxed in r²SCAN+rVV10 by our DFT code.", "cubic_cell_side_angstrom": 13.889, "positions_angstrom": {"Ge": [[3.68, 0.89, 6.71], [8.9, 8.57, 2.74], [4.87, 4.53, 1.79], [5.15, 10.13, 13.56], [5.82, 13.85, 3.77], [9.85, 13.13, 2.47], [1.5, 1.16, 1.1], [13.58, 9.5, 13.41], [3.2, 9.37, 7.68], [6.15, 4.63, 5.91], [12.09, 12.5, 1.78], [11.3, 2.27, 11.9], [4.65, 8.5, 1.6], [7.41, 10.47, 2.95], [11.91, 12.31, 11.71], [2.59, 4.66, 5.05], [1.8, 12.66, 0.2], [6.67, 0.95, 1.7], [4.48, 1.07, 10.44], [4.02, 9.89, 11.23], [6.58, 12.95, 7.72], [11.65, 12.6, 9.21], [9.55, 1.06, 8.38], [5.08, 9.91, 3.56], [6.32, 7.03, 5.7], [1.86, 1.21, 3.56], [8.2, 13.19, 0.66], [13.1, 9.14, 3.62], [4.03, 12.16, 3.35], [10.78, 8.89, 4.16], [2.47, 7.06, 4.51], [7.58, 6.8, 3.62], [7.45, 10.88, 0.47], [1.09, 13.15, 5.02], [7.57, 13.64, 5.5], [11.65, 10.95, 13.81], [4.31, 8.47, 5.47], [0.35, 8.38, 1.56], [8.47, 3.91, 5.99], [1.64, 10.73, 12.39], [2.52, 7.22, 2.05], [5.15, 3.81, 7.95], [5.49, 2.62, 0.27], [13.53, 11.57, 3.62], [4.15, 1.6, 4.4], [5.57, 1.38, 8.23]], "Se": [[6.13, 13.51, 11.45], [13.12, 0.53, 12.45], [8.3, 2.45, 9.87], [10.35, 10.78, 5.56], [9.43, 13.84, 12.57], [12.86, 7.77, 11.63], [2.6, 5.0, 1.14], [11.15, 1.74, 4.94], [11.63, 2.48, 1.38], [0.79, 3.25, 4.33], [9.56, 5.24, 4.12], [11.19, 6.32, 0.87], [11.26, 8.2, 8.45], [9.58, 4.76, 7.94], [7.48, 3.11, 12.92], [7.49, 6.67, 13.65], [8.16, 2.68, 2.69], [11.78, 1.29, 9.33], [5.83, 8.79, 9.78], [8.88, 12.72, 8.77], [13.72, 0.03, 6.92], [0.8, 9.6, 6.84], [9.44, 9.84, 11.12], [7.79, 8.16, 7.23], [12.99, 6.08, 5.69], [9.87, 6.01, 11.27], [13.12, 4.14, 12.27]], "Si": [[7.72, 1.2, 11.69], [9.51, 9.85, 13.45], [0.41, 8.0, 5.31], [10.72, 8.03, 10.65], [9.13, 1.57, 6.01], [13.04, 0.69, 0.95], [10.14, 1.54, 2.86], [10.86, 6.84, 5.35], [9.69, 6.95, 7.33], [8.81, 11.95, 4.27], [1.66, 0.97, 7.98], [4.67, 3.89, 4.15], [4.56, 6.99, 10.13], [11.78, 5.88, 12.57], [6.17, 6.56, 1.66], [9.38, 7.74, 0.56], [2.89, 4.47, 7.45]], "Te": [[2.51, 6.75, 8.55], [4.42, 12.57, 0.49], [2.4, 13.43, 9.98], [6.02, 4.98, 10.07], [1.68, 10.71, 2.14], [1.11, 3.29, 8.79], [3.54, 2.51, 12.43], [13.87, 11.03, 10.28], [3.31, 12.18, 6.21], [3.25, 7.48, 12.22]]}}, "density": {"method": "The volume that VASP's r²SCAN+rVV10 gave after the learned potential's quench.", "known_error": "It was about 4% under the measured density in 32 chalcogenide glasses and films.", "g_per_cm3": 4.48}, "thermal_conductivity": {"method": "Calculated by the harmonic theory of Allen and Feldman, in r²SCAN+rVV10 without spin, by our plane-wave PAW DFT code. That relaxed the cell's atoms again at its volume, to 0.003 eV/Å, and found its force constants by perturbation theory, at 300 eV and Γ. They were interpolated to 4×4×4 wavevectors, with the long-ranged forces of the Born charges. A mode's diffusivity sums its couplings to the others by the heat flux, and we gave that sum's delta function a Gaussian's standard deviation of 0.5 meV, which is four spacings of the lower half of the modes. The modes have Bose–Einstein statistics, and the structure is frozen at every temperature. Anharmonicity, the long free paths of sound waves, any electrons' heat and a film's interfaces are left out.", "known_error": "It usually reads low, and it failed its check on changes. For about 35 chalcogenide glasses and films at room temperature, it gave a median of about 0.75 of the measured value, and 0.6 to 1.15 for eight in ten. Most bulk selenides read about 0.7, as did Ge₂Sb₂Te₅, the best-measured film, while one laboratory's films and two Te-rich glasses mostly read high. It followed the changes among bulk Ge–Ga–Se glasses, but among like tellurides it did worse than assuming none. Other temperatures are unchecked, and many such glasses soften or crystallise below 600 K.", "at_300_k_w_per_m_k": 0.202, "along_x_y_and_z_at_300_k_w_per_m_k": [0.194, 0.2, 0.212], "by_temperature_w_per_m_k": {"100 K": 0.174, "150 K": 0.19, "200 K": 0.197, "250 K": 0.2, "300 K": 0.202, "400 K": 0.204, "500 K": 0.205, "600 K": 0.206}}, "dielectric_response": {"method": "Perturbation theory in r²SCAN+rVV10 by our DFT code, on one shifted k-point, with the ions' part from the harmonic modes at Γ. One soft mode can dominate that part in a cell.", "known_error": "These weren't checked against measurements, and defect levels in a quenched cell's gap can inflate them. In 99 chalcogenide cells the electronic constant was a median 6% above that of a method in VASP, and the static one 9%. In this cell, the program warned that the k-points may be too few for this response.", "electronic_dielectric_constant": 11.6, "static_dielectric_constant": 15.5, "mean_born_charges_e": {"Ge": 0.76, "Se": -1.79, "Si": 1.58, "Te": -1.34}}, "run_times": ["r²SCAN+rVV10 relaxation, perturbation theory with a field and Allen–Feldman sums in our DFT code (100 atoms): 914 s on 16 vCPUs (AMD EPYC)."]}